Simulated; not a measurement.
{"formula": "C12H14N4O5", "space_group": "P-1", "property": "band gap", "method": {"name": "HSE06, without phonons or spin–orbit coupling, but for the values that name the coupling", "program": "dft", "known_error": ""}, "notes": ["HSE06's band edges were sought on its k-mesh, at points where the ground state's bands lie at or near their edges, and where its own levels pointed to a narrower gap. So a place that symmetry doesn't fix is usually taken from those bands, and is only rough.", "Coordinates of k are in the reciprocal axes of the conventional cell."], "structure": {"cell": {"a": 6.549, "b": 6.966, "c": 14.863, "alpha": 96.85, "beta": 98.2, "gamma": 105.76}, "sites": [["C", "2i", 0.1216, 0.0998, 0.1382], ["C", "2i", 0.188, 0.0292, 0.2984], ["C", "2i", 0.1923, 0.1714, 0.2396], ["C", "2i", 0.198, 0.4917, 0.7235], ["C", "2i", 0.1992, 0.5972, 0.6515], ["C", "2i", 0.2618, 0.5948, 0.8158], ["C", "2i", 0.2629, 0.8099, 0.6662], ["C", "2i", 0.2705, 0.9259, 0.5919], ["C", "2i", 0.2889, 0.2836, 0.4216], ["C", "2i", 0.3015, 0.4248, 0.3622], ["C", "2i", 0.325, 0.8076, 0.832], ["C", "2i", 0.3249, 0.9125, 0.7588], ["H", "2i", 0.0903, 0.1884, 0.0147], ["H", "2i", 0.1478, 0.8694, 0.2711], ["H", "2i", 0.1501, 0.3283, 0.7104], ["H", "2i", 0.1477, 0.5162, 0.5814], ["H", "2i", 0.1957, 0.3388, 0.8732], ["H", "2i", 0.2071, 0.3884, 0.1076], ["H", "2i", 0.1973, 0.7427, 0.0897], ["H", "2i", 0.2223, 0.9249, 0.4621], ["H", "2i", 0.2883, 0.5617, 0.9525], ["H", "2i", 0.3229, 0.3263, 0.4959], ["H", "2i", 0.3509, 0.5855, 0.3891], ["H", "2i", 0.3725, 0.8905, 0.902], ["H", "2i", 0.3801, 0.1597, 0.7137], ["H", "2i", 0.4224, 0.7256, 0.1239], ["O", "2i", 0.0398, 0.914, 0.1094], ["O", "2i", 0.2101, 0.8235, 0.5072], ["O", "2i", 0.2931, 0.6614, 0.0775], ["O", "2i", 0.3321, 0.1153, 0.6062], ["O", "2i", 0.3841, 0.1164, 0.7763], ["N", "2i", 0.1474, 0.237, 0.0836], ["N", "2i", 0.2352, 0.086, 0.3894], ["N", "2i", 0.2533, 0.3694, 0.2711], ["N", "2i", 0.2639, 0.4902, 0.8864]], "relaxed_in": "r²SCAN+rVV10", "starting_structure": "a measured one from the Crystallography Open Database"}, "values": {"band_gap_eV": 2.82, "gap_type": "indirect, but nearly direct", "valence_top_at": "Γ", "conduction_bottom_at": "zone-boundary point k = (0.5, 0, 0)", "least_direct_gap_eV": 2.83, "least_direct_gap_at": "near k = (−0.04, 0.22, 0.29)", "band_gap_with_spin_orbit_eV": 2.82}, "ground_state": {"method": "r²SCAN+rVV10", "program": "dft", "energy_above_hull_meV_per_atom": 176, "band_gap_eV": 2.0, "magnetic_order": "none"}, "notes_on_the_results": {"notes": ["Spin–orbit coupling doesn't change the gap in r²SCAN on this structure, and so is taken not to change HSE06's.", "The remaining notes are on the crystal's structure and ground state.", "Its volume ends 6% smaller than in the measured structure from which it began. The calculation leaves out thermal and zero-point expansion."]}, "run_times": {"this_property": ["HSE06 single point with band energies (70 atoms, 16 k-points, bands at 6 k-points): 1.8 min on 32 vCPUs (Intel Xeon).", "r²SCAN single point, 2 runs (70 atoms): 10 s (16 k-points) and 20 s (72 k-points) on 16 vCPUs (AMD EPYC).", "r²SCAN single point with band energies, 2 runs (70 atoms, 16 k-points): 17 s (bands at 71 k-points) and 60 s (bands at 60 k-points) on 16 vCPUs.", "r²SCAN+SOC single point with band energies (70 atoms, 16 k-points, with a search for the band edges over many further k-points): 32 s on 16 vCPUs (AMD EPYC).", "Together these used 94 vCPU-minutes.", "Of these, the runs added for a study of the band edges with spin–orbit coupling (methods run: r²SCAN, r²SCAN+SOC) used 37 vCPU-minutes.", "A calculation may also rest on runs that weren't added for it."]}}